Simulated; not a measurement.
{"film": "amorphous In–Zn oxide (In:Zn = 5:1)", "defect": "two H in an oxygen vacancy", "method": "Plane-wave PAW DFT in VASP 6.6.1, with the potentials In_d, Ga_d_GW, Zn, O and H, at 450 eV, in a periodic amorphous cell of about 72 metal atoms, made self-consistent at the one k-point (¼, ¼, ¼). Each run begins with a rough one in PBEsol, which in a charged cell gives a BRMIX warning, as it starts from neutral atoms. Every run is a single point at a structure that r²SCAN relaxed in our DFT code, in a cell that a learned potential had quenched. A defect's structure is a minimum from a search about one site. It needn't be the lowest there, nor its charge the stable one. The cell has one defect for about 100 O, and a uniform background cancels any charge. Its O are matched to the perfect film's by the least movement, which also names any vacant site, and a distance from the defect is from the nearest of that site and its H. r²SCAN and LAK are meta-GGAs, and HSE06 is a screened hybrid. A quadrupole coupling, as NMR sees it, is C_Q = eQV_zz/h, where V_zz is the largest principal value in size of the electric field gradient at the nucleus, with the atoms at rest and no spin. η is that tensor's asymmetry, from 0 to 1, and near 1 the sign of C_Q means little. Q is 2.85783 for ²H, −25.58 for ¹⁷O, 772 for ¹¹⁵In, 107 for ⁷¹Ga and 122 for ⁶⁷Zn, in mb (Pyykkö, Mol. Phys. 116, 1328, 2018), the last good to 8%. The cores are frozen, so their polarisation is left out. The atoms described are any H, any hydroxyl's O, the nearest metal to any H on metal and, where electrons are trapped, the nearby metal or pair of metals whose spheres gain most s electrons in r²SCAN. Beside an H, those must also match the metals that hold the electrons in our DFT code. If that leaves no O or no metal, the most changed one is added, which is that within 4 Å whose 1s level the defect moves most, up or down. In, Ga and Zn count as bonded to O within 2.65, 2.35 and 2.5 Å, and to H within 2.45, 2.2 and 2.25, and H to O within 1.3.", "film's_making": "The film is modelled by 7 cubic, periodic and stoichiometric cells of 174 atoms, with no surface and no hydrogen of their own. A learned potential cooled each from a melt, at 30 K/ps from 1,900 to 700 K, at no pressure. Most compositions were cooled more slowly, but those like this one then tend to crystallise. 1 more of this film's cells was dropped for beginning to crystallise. r²SCAN relaxed the cells to zero pressure, though a cube keeps a shear stress of about 1 GPa, and aged them: it put a vacancy (neutral, and +2) or a proton at each O, or a hydride beside each metal atom, relaxed, undid that and relaxed again, and kept any form that was over 0.04 eV lower with no O–O or metal–metal bond. A wider search can still find lower ones. A sputtered or ALD film isn't made so, and its structure may differ.", "known_errors": "Against PySCF's r²SCAN with all electrons in 11 small molecules, the gradients at In, Ga and Zn were on average 10 to 12% too small with the usual potentials, and 2 to 4% with semicore ones, which free the next s and p shells. With either they were about 4% too small at O, and 3% too large at H. In four cells of amorphous InGaZnO₄, semicore potentials raised In's by 10%, Ga's by 9% and Zn's by 4%. No value here is corrected for that. In five defects' cells with the usual potentials, a cutoff of 600 eV or four k-points moved an element's in r²SCAN by under 1% on average. No larger cell was tried, and no second code has repeated a film.", "lab_check": "Against seven measured couplings of Zn, Ga and O in crystalline oxides and hydroxides, r²SCAN's median miss was 20%, which misses our bar of 15%, LAK's 20% and HSE06's 18%. r²SCAN's were 20 to 26% too small at three Ga, 43% at the one Zn, and up to 17% too large at three O. With semicore potentials, which we tried afterwards, its median miss was 18%. We found none at In or H, or in a film.", "series": "Quadrupole couplings: pairs of H in oxygen vacancies in amorphous In–Zn oxide (In:Zn = 5:1)", "cell": {"name": "cell 1, site 151", "atoms_with_no_defect": "In60 Zn12 O102", "side_Å": 13.3, "film's_density_g/cm³": 6.63}, "charge": "0", "hydrogen_is": "two H on metals", "metals_about_the_vacant_site_in_the_perfect_film": "In4Zn", "atoms_within_4_Å_of_the_defect_or_described_below,_by_their_numbers_in_this_cell,_xyz_in_Å": "the vacant site: 0.89 0.37 -0.56; H 173: 0.00 0.00 0.00; H 174: 1.96 0.06 -1.15; Zn 68: 1.03 -1.36 -0.70; In 59: 1.69 0.97 -2.73; In 49: -1.74 -0.05 -0.67; O 91: -1.86 -1.53 0.99; O 82: -0.66 0.36 -2.66; In 57: 2.33 0.38 1.63; O 109: 2.05 2.35 0.73; O 86: 1.70 -1.64 1.26; In 28: 0.17 2.97 -0.10; O 169: 1.82 -1.08 -3.65; O 116: 4.11 0.58 0.49; O 167: 0.48 0.24 2.74; O 88: 3.72 1.89 -2.45; Zn 69: 3.70 2.22 -0.46; O 123: -1.75 2.16 -0.78; O 130: -0.62 -2.43 -1.50; O 125: 0.75 2.88 -2.12; In 47: -0.23 -1.75 2.40; O 118: 2.22 -2.94 -1.07; O 98: 4.53 -1.17 -2.41; In 13: 5.21 -0.78 -0.57; O 149: -0.81 2.94 1.77; In 5: 3.14 -2.65 -3.11; Zn 71: -0.13 -0.98 -3.97; O 129: -3.49 0.67 1.09; O 161: 1.57 1.63 -4.64; In 12: -1.38 2.40 -2.98; O 121: -3.42 -0.88 -1.66; In 53: -1.56 -3.58 0.09; In 43: 5.13 0.51 -3.41", "nuclei": [{"nucleus": "²H of atom 173", "is": "an H on metal", "neighbours_(and_how_many_O_each_metal_has)": "Zn at 1.85 Å (3 O), In at 1.87 Å (5 O); nearest O at 2.60 and 2.68 Å; H at 2.28 Å", "C_Q_MHz": {"r²SCAN": 0.037, "LAK": 0.039, "HSE06": 0.038}, "η": {"r²SCAN": 0.62, "LAK": 0.6, "HSE06": 0.67}}, {"nucleus": "²H of atom 174", "is": "an H on metal", "neighbours_(and_how_many_O_each_metal_has)": "Zn at 1.76 Å (3 O), In at 1.84 Å (5 O); nearest O at 2.75 and 2.75 Å; H at 2.28 Å", "C_Q_MHz": {"r²SCAN": 0.051, "LAK": 0.053, "HSE06": 0.054}, "η": {"r²SCAN": 0.47, "LAK": 0.48, "HSE06": 0.47}}, {"nucleus": "¹⁷O of atom 129", "is": "the most changed O within 4 Å", "neighbours_(and_how_many_O_each_metal_has)": "Zn at 1.98 Å (4 O), In at 2.09 Å (6 O), In at 2.14 Å (4 O), In at 2.58 Å (5 O)", "from_the_defect_Å": 3.72, "in_the_perfect_film": "Zn at 1.92 Å (4 O), In at 2.04 Å (6 O), In at 2.07 Å (4 O)", "moved_from_there_Å": 0.27, "in_the_perfect_film_in_r²SCAN": {"C_Q_MHz": 4.62, "η": 0.94}, "C_Q_MHz": {"r²SCAN": 3.5, "LAK": -3.22, "HSE06": 3.8}, "η": {"r²SCAN": 0.99, "LAK": 0.94, "HSE06": 0.93}}, {"nucleus": "⁶⁷Zn of atom 68", "is": "the nearest metal to an H on metal", "neighbours": "O at 2.01, 2.09 and 2.13 Å; H at 1.76 and 1.85 Å; nearest metal Zn at 2.88 Å", "from_the_defect_Å": 1.74, "in_the_perfect_film": "O at 1.98, 2.04, 2.05, 2.17 and 2.24 Å; nearest metal In at 2.99 Å", "moved_from_there_Å": 0.36, "in_the_perfect_film_in_r²SCAN": {"C_Q_MHz": -18.5, "η": 0.55}, "C_Q_MHz": {"r²SCAN": -14.7, "LAK": -15.2, "HSE06": -15.3}, "η": {"r²SCAN": 0.71, "LAK": 0.71, "HSE06": 0.69}}], "other_atoms_within_4_Å": {"columns": "the atom (and its neighbours), its distance from the defect in Å, C_Q in MHz in the perfect film in r²SCAN, the same here in r²SCAN, LAK and HSE06, and η here in r²SCAN", "rows": ["In 59 (5 O and 1 H, was 6 O) 1.84 192 -353 -354 -369 0.48", "In 49 (5 O and 1 H, was 6 O) 1.87 -194 262 261 272 0.78", "O 91 (In3Zn) 2.60 -3.14 -2.06 -1.99 -2.16 0.52", "O 82 (In3Zn) 2.61 3.09 -2.58 -2.40 -2.65 0.89", "In 57 (5 O, was 6 O) 2.62 -164 -165 -163 -175 0.29", "O 109 (In3Zn) 2.63 -1.43 -1.61 -1.50 -1.72 0.87", "O 86 (In3Zn) 2.68 2.06 1.79 1.70 1.98 0.37", "In 28 (5 O, was 6 O) 2.74 273 242 240 253 0.80", "O 169 (In3Zn, was In2Zn2) 2.75 -2.27 -2.22 -2.02 -2.35 0.28", "O 116 (In2Zn) 2.75 4.92 5.05 4.68 5.25 0.49", "O 167 (In3Zn) 2.79 1.90 -1.93 -1.81 -1.97 0.44", "O 88 (In3Zn) 2.85 -2.74 2.11 1.99 2.29 0.95", "Zn 69 (4 O) 2.86 23.4 -21.1 -21.4 -22.1 0.78", "O 123 (In4) 2.89 1.25 1.72 1.52 1.87 0.50", "O 130 (In2Zn2, was In3Zn) 2.93 2.91 -1.90 -1.83 -1.91 0.78", "O 125 (In4) 2.96 -1.81 -1.90 -1.85 -1.96 0.83", "In 47 (5 O) 2.97 -232 -275 -273 -290 0.59", "O 118 (In2Zn2) 3.01 1.84 -1.94 -1.79 -2.10 0.41", "O 98 (In3) 3.11 5.77 5.85 5.40 6.14 0.54", "In 13 (4 O) 3.40 310 318 315 337 0.74", "O 149 (In3Zn) 3.53 1.51 -1.58 -1.59 -1.57 0.76", "In 5 (6 O) 3.54 -186 -215 -213 -226 0.04", "Zn 71 (4 O) 3.66 -14.2 19.1 19.6 19.7 0.59", "O 161 (In2Zn, was In3Zn) 3.85 3.51 4.46 4.13 4.66 0.53", "In 12 (6 O) 3.89 191 205 202 216 0.52", "O 121 (In3Zn) 3.90 -2.98 -3.26 -2.99 -3.47 0.61", "In 53 (6 O) 3.91 -287 -237 -236 -249 0.52", "In 43 (6 O) 3.91 240 228 227 238 0.37"]}, "run_times": ["r²SCAN ground state, with core levels and field gradients, in VASP, 2 runs (174 to 175 atoms): 740 to 796 s each on 16 vCPUs (AMD EPYC).", "LAK ground state, with core levels and field gradients, in VASP (175 atoms): 669 s on 16 vCPUs (AMD EPYC).", "HSE06 ground state, with core levels and field gradients, in VASP (175 atoms): 3,389 s on 16 vCPUs (AMD EPYC)."]}